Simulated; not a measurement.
{"formula": "K6Yb3P5S20", "space_group": "C2/c", "property": "relaxed structure and ground state", "method": {"name": "LDA", "program": "dft", "in_general": "The crystal is relaxed with density functional theory in a plane-wave PAW code, using LDA, the local density approximation, with spin. DFT starts from a learned potential's guess (PET-MAD or PET-OMat) where that lies near the starting structure, and from the starting structure too where the guess goes far. A few collinear magnetic orders are tried wherever a moment survives, and the relaxation keeps the starting symmetry unless such an order lowers it. All this is at 0 K, for perfectly ordered crystals, without zero-point energy, spin–orbit coupling, a Hubbard U or long-range dispersion forces.", "caveats": ["The ground state's runs didn't search the filling of the open d or f shell, so a state of lower energy, perhaps with a gap, may have been missed.", "Its PAW files were made for PBE, and in tests two programs' LDA formation energies typically differed by 0.01 eV per atom, and by 0.02 in oxides."]}, "notes": ["Yb's 4f electrons are in the valence. Functionals often place such levels poorly, and we haven't tested LDA on them."], "values": {"volume_Å3_per_atom": 25.96, "density_g_per_cm3": 2.92, "formation_energy_eV_per_atom": -0.999, "band_gap_eV": 0.0, "magnetic_order": "ferromagnetic", "net_spin_moment_μB_per_formula_unit": 3.0, "largest_atomic_spin_moment_μB": 0.6}, "structure": {"cell": {"a": 26.412, "b": 12.279, "c": 24.624, "beta": 117.84}, "sites": [["K", "8f", 0.0299, 0.1771, 0.0197], ["K", "8f", 0.0707, 0.2129, 0.2258], ["K", "8f", 0.0722, 0.1965, 0.7298], ["K", "8f", 0.1653, 0.3217, 0.5778], ["K", "8f", 0.1768, 0.4088, 0.3611], ["K", "8f", 0.2137, 0.2971, 0.0734], ["Yb", "8f", 0.0147, 0.4866, 0.8758], ["Yb", "8f", 0.1294, 0.01, 0.4426], ["Yb", "8f", 0.234, 0.0469, 0.2451], ["P", "8f", 0.0699, 0.2651, 0.4097], ["P", "8f", 0.0859, 0.2593, 0.9064], ["P", "8f", 0.1259, 0.4466, 0.6912], ["P", "8f", 0.1688, -0.0056, 0.5982], ["P", "8f", 0.1815, 0.0346, 0.342], ["S", "8f", 0.0254, 0.1226, 0.3914], ["S", "8f", 0.036, 0.1274, 0.898], ["S", "8f", 0.0452, 0.36, 0.4618], ["S", "8f", 0.0502, 0.3479, 0.3299], ["S", "8f", 0.0553, 0.343, 0.8254], ["S", "8f", 0.0657, 0.3572, 0.6208], ["S", "8f", 0.0819, 0.4593, 0.2232], ["S", "8f", 0.0861, 0.3637, 0.9714], ["S", "8f", 0.094, 0.0517, 0.5308], ["S", "8f", 0.0975, 0.0303, 0.3206], ["S", "8f", 0.1546, 0.2312, 0.4524], ["S", "8f", 0.1648, 0.1996, 0.931], ["S", "8f", 0.1576, 0.1416, 0.1401], ["S", "8f", 0.1728, 0.4624, 0.1621], ["S", "8f", 0.1809, 0.3494, 0.7609], ["S", "8f", 0.1957, 0.0954, 0.7991], ["S", "8f", 0.2011, 0.1756, 0.3102], ["S", "8f", 0.2107, 0.1106, 0.6633], ["S", "8f", 0.2165, 0.0439, 0.0556], ["S", "8f", 0.2314, 0.0284, 0.4343]], "relaxed_in": "LDA", "starting_structure": "a measured one from the Crystallography Open Database", "before_relaxation": {"space_group": "C2/c", "cell": {"a": 27.12, "b": 12.551, "c": 25.193, "beta": 118.94}, "sites": [["K", "8f", 0.0308, 0.1786, 0.0217], ["K", "8f", 0.0686, 0.2107, 0.2303], ["K", "8f", 0.0722, 0.2054, 0.732], ["K", "8f", 0.1682, 0.3326, 0.577], ["K", "8f", 0.1779, 0.4018, 0.3624], ["K", "8f", 0.2178, 0.2899, 0.0736], ["Yb", "8f", 0.0141, 0.4903, 0.8775], ["Yb", "8f", 0.125, 0.0062, 0.4374], ["Yb", "8f", 0.2327, 0.0302, 0.2434], ["P", "8f", 0.0674, 0.2624, 0.4078], ["P", "8f", 0.0831, 0.2621, 0.9056], ["P", "8f", 0.1267, 0.4623, 0.69], ["P", "8f", 0.1697, 0.0006, 0.5947], ["P", "8f", 0.1773, 0.0278, 0.3362], ["S", "8f", 0.021, 0.1267, 0.3848], ["S", "8f", 0.0341, 0.1338, 0.8969], ["S", "8f", 0.0454, 0.356, 0.4604], ["S", "8f", 0.0503, 0.3509, 0.332], ["S", "8f", 0.0505, 0.3483, 0.8263], ["S", "8f", 0.0679, 0.3733, 0.6204], ["S", "8f", 0.0821, 0.4445, 0.2177], ["S", "8f", 0.0863, 0.3658, 0.9706], ["S", "8f", 0.0935, 0.0479, 0.5278], ["S", "8f", 0.0951, 0.0302, 0.3158], ["S", "8f", 0.1503, 0.2248, 0.4515], ["S", "8f", 0.1599, 0.2024, 0.9277], ["S", "8f", 0.163, 0.1311, 0.1393], ["S", "8f", 0.1736, 0.4496, 0.1634], ["S", "8f", 0.1819, 0.3695, 0.7601], ["S", "8f", 0.1911, 0.1003, 0.7954], ["S", "8f", 0.1958, 0.1628, 0.3013], ["S", "8f", 0.2087, 0.1166, 0.6585], ["S", "8f", 0.2154, 0.0325, 0.0523], ["S", "8f", 0.2264, 0.0249, 0.4279]]}}, "measured": ["The calculation began from the structure of COD 4112969 (Journal of the American Chemical Society, 2004, doi:10.1021/ja0474648)."], "notes_on_the_results": {"notes": ["Relaxed K₆Yb₃P₅S₂₀: space group C2/c, 136 atoms in the primitive cell, 25.96 Å³ per atom, 2.92 g/cm³", "Neighbours: K1 has 8 S (7 at 3.14 to 3.32 and 1 at 3.88 Å). K2 has 7 S (6 at 3.03 to 3.30 and 1 at 3.88 Å) [2 more S at 4.56 to 4.62 Å]. K3 has 7 S at 3.14 to 3.49 Å. K4 has 8 S at 3.16 to 3.72 Å [1 more S at 4.34 Å]. K5 has 7 S (6 at 3.08 to 3.37 and 1 at 3.89 Å) [1 more S at 4.21 Å]. K6 has 8 S at 3.15 to 3.50 Å [1 more S at 4.13 Å]. Yb1 and Yb3 have 6 S at 2.65 to 2.70 Å. Yb2 has 8 S at 2.73 to 2.80 Å. P1, P2, P3, P4 and P5 have 4 S at 2.02 to 2.06 Å. S1, S2, S3, S5, S7, S8, S10, S11, S12, S14, S16, S18, S19 and S20 have 1 P at 2.02 to 2.05 Å, 1 Yb at 2.65 to 2.80 Å and 2 K at 3.03 to 3.50 Å. S4 and S17 have 1 P at 2.05 to 2.06 Å, 1 Yb at 2.67 to 2.70 Å and 3 K at 3.12 to 3.31 Å. S6, S9 and S13 have 1 P at 2.02 to 2.05 Å, 1 Yb at 2.68 to 2.78 Å and 3 K (2 at 3.23 to 3.32 and 1 at 3.72 to 3.88 Å). S15 has 1 P at 2.04 Å, 1 Yb at 2.65 Å and 2 K at 3.21 and 3.89 Å. The shortest K–P distance is 3.69 Å.", "DFT ends in this structure both from the starting structure and from a learned potential's guess.", "Formation energy: −0.999 eV per atom, from bcc K (space group Im-3m), fcc Yb (space group Fm-3m), black P (space group Cmce; measured enthalpies usually start from red P or else from white P, which lies higher) and orthorhombic S₈ (space group Fddd).", "Magnetism: undecided, since a doubled cell would be over our limit of 160 atoms, and so no order that alternates from cell to cell was tried. The results here are for the lowest order that was found without doubling the cell, which is ferromagnetic, with a net moment of 3.00 μB per formula unit (μ₀M = 0.040 T). There too, the lowest states are too close to rank with confidence. The moments within atomic spheres, whose radii are about 0.4 of each atom's shortest bond and so grow with it, are Yb1 0.55, Yb2 0.60, Yb3 0.56, S1 0.04, S2 0.05, S3 0.03, S5 0.04, S8 0.04, S10 0.03, S12 0.06, S16 0.05, S18 0.04, S19 0.05, S20 0.04 μB.", "This is the lowest state found from 59 collinear starts. On the structure relaxed from parallel spins, rougher runs with fewer k-points give the states these energies in meV per Yb, by the share of pairs that are opposed: parallel, 0; all of Yb1–Yb1 at 5.87 Å, all of Yb3–Yb3 at 6.19 Å, all of Yb1–Yb1 at 6.52 Å and none of Yb2–Yb3 at 6.64 Å, +2.4; half of Yb1–Yb1 at 5.87 Å, half of Yb3–Yb3 at 6.19 Å, half of Yb1–Yb1 at 6.52 Å and none of Yb2–Yb3 at 6.64 Å, +2.9. With the full k-points, and relaxed only where that promised a gain, the best other state lies 2.3 meV per Yb higher. The list leaves out further states, from +3.7 up.", "Band gap (LDA): none, or under 0.05 eV. Its Fermi level lies about 0.1 eV below a gap of about 2.3 eV, with 12 holes between them for every 136 atoms. The density of states at the Fermi level, averaged over about 0.1 eV, is 1.02 per eV per atom. Its spin polarisation is 94%, in favour of the minority spin. It is a half-metal: the majority spin has a gap of 2.48 eV, with the Fermi level 0.08 eV above the gap's lower edge. But the average reaches an edge of that gap, so the polarisation isn't a half-metal's 100% in the other spin, and the crystal may only be near one."]}, "run_times": {"this_calculation": ["The learned potential PET-MAD, first guess at the structure, which DFT may not use (136 atoms): 44 s on 4 vCPUs (AMD EPYC).", "LDA single point, 7 runs (136 atoms): from 2.8 min (12 k-points, light settings) to 21 min (12 k-points, spin-polarised, light settings) on 16 vCPUs, summing to 84 min.", "LDA single point, 56 runs (136 atoms, spin-polarised): from 24 min (30 k-points) to 16 h (12 k-points, light settings) on 32 vCPUs, summing to 136 h.", "LDA relaxation, with its SCF unconverged (136 atoms, 12 k-points, spin-polarised): 93 min on 16 vCPUs (AMD EPYC).", "LDA relaxation (136 atoms, 12 k-points, spin-polarised, 10 steps): 7.6 h on 32 vCPUs (AMD EPYC).", "LDA relaxation, 2 runs (136 atoms, spin-polarised): 57 min (9 k-points, 6 steps) and 4.5 h (12 k-points, 8 steps) on 16 vCPUs.", "LDA single point, with its SCF unconverged, 54 runs (136 atoms, 12 k-points, spin-polarised, light settings): 26 min to 2.1 h each on 16 vCPUs, summing to 56 h.", "LDA single point, with its SCF unconverged, 3 runs (136 atoms, 30 k-points, spin-polarised): 58 min to 14 h each on 32 vCPUs, summing to 19 h.", "LDA single point, out of memory, 2 runs (136 atoms, 30 k-points, spin-polarised): 1 to 2 s each on 32 vCPUs (AMD EPYC).", "LDA single point with band energies, 2 runs (136 atoms, 30 k-points, spin-polarised): 48 min (bands at 5 k-points) and 80 min (bands at 50 k-points) on 32 vCPUs (Intel Xeon).", "Together these used 6290 vCPU-hours."]}}